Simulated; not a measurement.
{"film": "amorphous Ga–Zn oxide (Ga:Zn = 1:1)", "defect": "one F in place of an O", "series": "F atoms in place of O in amorphous Ga–Zn oxide (Ga:Zn = 1:1), from site to site", "method": "Plane-wave PAW DFT in our DFT code, at the one k-point (¼, ¼, ¼) and at the film's own fixed lattice. r²SCAN found the structures, with the middle of a smooth cutoff at 330 eV in the searches and then at 540 eV. HSE06, DD-PBE0 and HISS are single points at those structures, at 510 eV. DD-PBE0 has 1/ε∞ = 0.306 of exact exchange, by the film's calculated ε∞, and HISS is a double range-separated hybrid. An even number of electrons was relaxed without spin, and then tested for a lower magnetic state in r²SCAN, but not in the hybrids. \"HSE06, relaxed\" is no single point, but has each structure converged again in HSE06. At each charge DFT relaxed starting structures about the site. Where a first round of those gave a form of the wanted sort, with an even number of electrons, a learned potential proposed more. The lowest form of that sort was taken, which needn't be the lowest in the cell. Where hops were searched, it then settled, step by step, into any lower minimum that it reaches with its charge kept, either over less than 0.2 eV or, if that minimum is no hop away, by a way no higher than its lowest hop. The film wasn't annealed about it. At +1 it's the ion F⁻ at the chosen O's site, or within 2.5 Å of it. At −1, r²SCAN searched for a form that traps two further electrons on metals, of which one lies within 4.2 Å of that site or of the ion. Where there is none, or the level (+1/−1) lies over the conduction edge, it's a shallow donor as far as this search shows, and any such trap is at most metastable. Its starts had the ion at or beside its site, so that form and level are for an ion that has had no time to diffuse away. Parting into a neutral vacancy and a distant ion is often lower, and is estimated apart, where both were calculated. That adds the vacancy's formation energy to that of the added ion that is its cell's lowest in r²SCAN, with no interaction or barrier. Charge 0 wasn't searched, since all three traps of one electron that we tested gave it to the band in a larger cell. A formation energy has the Fermi level at the same method's conduction edge, counts F from ½F₂ and O from ½O₂ at rest, and has Kumagai and Oba's correction for a charge's images. A level (q/q′) is the Fermi level at which those charges' lowest forms tie. Unless they say otherwise, levels are counted from the same method's conduction edge in the perfect cell, with its atoms at rest, so a positive one is in the band. The valence edge is that cell's highest filled level, and a level under it means that the holes would rather be in the band. Two charges' forms may lie at different places, and what is calculated from both then includes the energy of that move. The edges are from a 2×2×2 mesh through Γ. Electrons that spread over more than a quarter of the atoms are the band's, and give no value. Atoms' charges and spins, lengths and harmonic wavenumbers are r²SCAN's, the last with all but the defect's own atoms held. A free energy adds the ideal gases, those atoms' modes and an O₂'s spin states, less the chosen O's three modes for each O of the film that those atoms include or replace, and no other change in the film's vibrations or edges. To see whether the glass itself had relaxed, each of r²SCAN's forms was undone and relaxed, which can miss a gain. A form one hop away wasn't, and may include one. It's the end of a hop that was recorded, and others may end lower. In, Ga and Zn count as bonded to O, F or N within 2.65, 2.35 and 2.5 Å, and to Cl within 0.35 more. Two anions are bonded within 2.1 Å, or 2.3 with Cl. A metal's count of O leaves out an added O₂. Its bond to O is broken or made if it passes that length by 0.15 Å on both sides. Coordinates are in Å from the middle of the defect's anions, or from the O that has most of a lone hole, as are a form's distances to the chosen site and to other forms. The film's change leaves out any atom that is added or taken out, with its bonds.", "film's_making": "The film is modelled by 8 cubic, periodic and stoichiometric cells of 162 atoms, with no surface and no hydrogen of their own. A learned potential cooled each from a melt, at 10 K/ps from 1,900 to 700 K, at no pressure. r²SCAN relaxed the cells to zero pressure, though a cube keeps a shear stress of about 1 GPa, and aged them: it put a vacancy (neutral, and +2) or a proton at each O, or a hydride beside each metal atom, relaxed, undid that and relaxed again, and kept any form that was over 0.04 eV lower with no O–O or metal–metal bond. A wider search can still find lower ones. A sputtered or ALD film isn't made so, and its structure may differ.", "known_errors": "At 30 sites of ten such defects in three compositions, r²SCAN's search was repeated with up to twice the starts and other random shakes. Of their 55 forms, 51 kept their energy within 0.05 eV. The other four differed by 0.3 to 0.5 eV (20 to 35% of r²SCAN's mean gap), two each way, so a search can miss a lower form. The two that fell were among the five traps beside F or Cl, so the level (+1/−1) may well be too high, there by 0.15 eV. In cells four times as large, relaxed again in r²SCAN at the lower cutoff and with no new search, 55 formation energies moved by 0.13 eV, and 39 levels by 0.12 (root mean squares; both about 9% of that gap). Those of charged added O, of two holes and of two trapped electrons moved by up to 0.5. At the same structures, 16 r²SCAN levels differed in VASP by 0.04 eV, and 47 formation energies by 0.08 (root mean squares; 3 and 6% of that gap). From each method's conduction edge, 27 two-electron levels of added O, and of N, F or Cl in an O's place, lay on average 0.60 eV higher in r²SCAN than in the RPA with G₀W₀'s edge, and 0.42 higher in HSE06 (20 and 14% of G₀W₀'s gap). DD-PBE0's and HISS's differed from the RPA's by 2 and 4% of it (root mean squares).", "lab_check": "No energy or level of this defect in an amorphous film was compared with a measurement, so those and their trends with composition are unchecked. In crystals, the enthalpies of making ZnF₂ and GaF₃ from their metals' oxides and F₂, with O₂ given off, were compared with measured ones, at 298 K and with r²SCAN's harmonic modes. HSE06's were 2.5% off (0.05 eV for each F; a root mean square), within our bar of 0.2 eV, r²SCAN's and DD-PBE0's 3%, and HISS's 6%. In crystalline In₂O₃ and ZnO, r²SCAN's search found no form that traps further electrons. That agrees with measured films of In₂O₃ and (Mg,Zn)O, in which F is a shallow donor, though most of their F gives no carrier. HSE06's gap of amorphous InGaZnO₄ is 21% under measured ones, and DD-PBE0's and HISS's are 8 to 9% over.", "cell": {"atoms": "Ga36 Zn36 O90", "side_Å": 12.71, "film's_density_g/cm³": 5.17}, "site": "cell 3, site 89 (GaZn3), an O that was chosen at random, apart from its cell's others", "that_O_in_the_perfect_film": {"its_metals_(and_how_many_O_each_has)": "Ga at 1.83 Å (4 O), Zn at 1.97 Å (4 O), Zn at 2.07 Å (4 O), Zn at 2.31 Å (4 O)", "Bader_charge_e": -1.32, "electron's_potential_energy_over_the_mean_at_O_eV": 0.11, "atoms_within_3.5_Å_of_it_xyz": "O 0.00 0.00 0.00; Ga -0.94 -1.22 0.99; Zn 0.05 -0.37 -1.94; Zn -0.78 1.84 0.53; Zn 1.81 1.36 0.47; O -1.75 -1.19 -1.99; O 0.77 2.81 -0.26; Ga -2.76 0.01 -0.99; O -2.39 1.69 -0.43; O -1.10 1.42 2.39; O 1.30 -1.94 -1.88; O -0.54 -1.12 2.74; O 1.88 0.66 2.30; O -2.80 -1.04 0.60; O -0.59 -2.99 0.39; O 3.20 0.17 -0.07; O -0.24 1.17 -2.98; Ga 1.18 -3.01 -0.35; Zn 2.83 -0.91 1.58; Ga 0.36 0.51 3.31"}, "cell's_gap_eV": {"r²SCAN": 1.62, "HSE06": 2.84, "DD-PBE0": 4.11, "HISS": 3.76, "HSE06, relaxed": 2.87}, "calculated_static_permittivity_in_the_correction": 10.8, "charges": [{"charge": "+1", "starting_structures": "26", "it_is": "a fluoride ion", "its_anions": [{"atom": "F", "its_metals_(and_how_many_O_each_has)": "Ga at 1.85 Å (3 O), Zn at 2.20 Å (3 O)", "Bader_charge_e": -0.79}], "from_the_chosen_site_Å": 0.15, "film's_change": {"furthest_move": "O by 0.79 Å", "move_over_0.5_Å": "2 O and 2 Zn", "bonds_broken": "1 Ga–O", "bonds_made": "1 Zn–O"}, "atoms_within_3.5_Å_xyz": "F 0.00 0.00 0.00; Ga -0.94 -1.14 1.11; Zn -0.55 2.11 0.34; Zn 0.28 -0.38 -2.59; Ga -2.53 0.12 -1.12; O -1.52 -1.10 -2.11; O -2.16 1.78 -0.56; O -2.69 -0.91 0.53; O -1.07 1.68 2.15; O -0.54 -2.85 0.44; O -0.39 -0.84 2.80; O 1.41 -1.83 -1.85; O 1.95 0.94 2.10; O 1.02 2.95 -0.36; Ga 1.24 -2.87 -0.33; Ga 0.39 0.89 3.00; Zn 2.48 1.94 0.43; Zn 2.86 -0.71 1.50; O -0.25 1.36 -3.01; O 3.38 0.31 -0.12; O 2.12 -2.41 1.17", "its_own_atoms'_wavenumbers_cm⁻¹": [453, 252, 204], "formation_energy_eV": {"r²SCAN": -0.52, "HSE06": -0.24, "DD-PBE0": 0.25, "HISS": 0.11, "HSE06, relaxed": -0.22}, "of_which_the_images'_correction_in_r²SCAN_eV": 0.14, "to_add_for_a_free_energy_eV": {"against": "1 bar of F₂ and 0.2 bar of O₂", "100 °C": -0.06}}, {"charge": "−1", "starting_structures": "46, of which 30 shared their charge with a band, or had no bond to hold it", "it_is": "a fluoride ion, with two electrons trapped near it", "its_anions": [{"atom": "F", "its_metals_(and_how_many_O_each_has)": "Ga at 1.83 Å (3 O)", "Bader_charge_e": -0.8}], "from_the_chosen_site_Å": 0.17, "film's_change": {"furthest_move": "O by 2.71 Å", "move_over_0.5_Å": "6 O, 4 Zn and 2 Ga", "bonds_broken": "1 Ga–O and 4 Zn–O", "bonds_made": "1 Ga–O and 8 Zn–O"}, "atoms_within_3.5_Å_xyz": "F 0.00 0.00 0.00; Ga -0.93 -1.13 1.10; Zn 0.30 -0.30 -2.55; Zn -0.60 2.62 0.13; Zn 1.89 1.90 0.30; Ga -2.53 0.17 -1.07; O -1.51 -1.00 -2.10; O -2.69 -0.90 0.54; O 1.41 -1.84 -1.79; O -0.49 -0.70 2.82; O -2.21 1.87 -0.58; O -0.54 -2.86 0.48; O 1.88 1.00 2.07; O -1.07 1.97 2.03; Ga 0.28 1.06 2.90; Ga 1.24 -2.92 -0.31; O 3.17 0.52 -0.17; Zn 2.85 -0.61 1.47; O -0.06 1.51 -2.91; O 2.11 -2.35 1.17", "its_own_atoms'_wavenumbers_cm⁻¹": [465, 219, 182], "trapped_electrons'_Kohn–Sham_level_from_the_conduction_edge_eV": {"HSE06": -2.3, "DD-PBE0": -3.44, "HISS": -2.96, "HSE06, relaxed": -2.24}, "formation_energy_eV": {"r²SCAN": 0.62, "HSE06": 0.45, "DD-PBE0": 0.0, "HISS": 0.44, "HSE06, relaxed": 0.41}, "of_which_the_images'_correction_in_r²SCAN_eV": 0.06, "to_add_for_a_free_energy_eV": {"against": "1 bar of F₂ and 0.2 bar of O₂"}}], "between_the_charges'_forms_in_r²SCAN_Å": {"+1 and −1": 0.1}, "levels_from_the_conduction_edge_eV": {"(+1/−1)": {"r²SCAN": 0.57, "HSE06": 0.34, "DD-PBE0": -0.13, "HISS": 0.17, "HSE06, relaxed": 0.32}}, "stablest_of_these_charges_at_the_conduction_edge,_before_any_hop": {"r²SCAN": "+1", "HSE06": "+1", "DD-PBE0": "−1", "HISS": "+1", "HSE06, relaxed": "+1"}, "those_methods_agree_on_it": false, "formation_energy_of_this_site's_bare_vacancy,_before_any_settling_elsewhere,_by_charge_eV": {"+2": {"r²SCAN": 5.34, "HSE06": 5.71, "DD-PBE0": 6.84, "HISS": 6.89, "HSE06, relaxed": 5.75}, "0": {"r²SCAN": 3.94, "HSE06": 3.76, "DD-PBE0": 3.89, "HISS": 4.26, "HSE06, relaxed": 3.75}}, "energy_of_filling_it_from_½F₂,_with_electrons_at_the_conduction_edge_eV": {"from charge 0 to +1": {"r²SCAN": -4.46, "HSE06": -4.0, "DD-PBE0": -3.64, "HISS": -4.15, "HSE06, relaxed": -3.97}, "from charge +2 to +1": {"r²SCAN": -5.86, "HSE06": -5.96, "DD-PBE0": -6.59, "HISS": -6.78, "HSE06, relaxed": -5.97}}, "if_it_parts_into_that_vacancy_and_a_distant_ion": {"added_ions_compared_in_this_cell": 2, "formation_energy_of_the_lowest_at_−1_eV": {"r²SCAN": -3.98, "HSE06": -4.09, "DD-PBE0": -4.72, "HISS": -4.78, "HSE06, relaxed": -4.11}, "its_sum_with_the_neutral_vacancy's_eV": {"r²SCAN": -0.04, "HSE06": -0.33, "DD-PBE0": -0.82, "HISS": -0.51, "HSE06, relaxed": -0.36}, "that_sum_over_the_searched_form_at_−1_eV": {"r²SCAN": -0.65, "HSE06": -0.78, "DD-PBE0": -0.82, "HISS": -0.96, "HSE06, relaxed": -0.77}, "level_(+1/−1)_with_that_sum,_from_the_conduction_edge_eV": {"r²SCAN": 0.24, "HSE06": -0.05, "DD-PBE0": -0.54, "HISS": -0.31, "HSE06, relaxed": -0.07}}, "repeats": [{"method": "Exact exchange with RPA correlation in our DFT code, on r²SCAN's orbitals, with a screening cutoff of 200 eV and at the same k-point and structures. The program warns of so coarse a mesh, but in one InGaZnO₄ cell a 2×2×2 one moved a level and two barriers of vacancies or H by under 0.01 eV (about 1% of a barrier). The gap and the edge are G₀W₀'s, on r²SCAN, with a 2×2×2 mesh and a screening cutoff of 100 eV, and the images' correction is r²SCAN's.", "cell's_gap_eV": 3.51, "level_(+1/−1)_from_the_conduction_edge_eV": -0.04}], "notes": ["In r²SCAN, HSE06, HISS and relaxed HSE06 it's a shallow donor here, unless the ion can leave its site behind, and this form at −1 is at most metastable."], "note_on_the_runs": "A run of rough relaxations has up to four, with the time of all and the steps of the longest.", "run_times": ["rough r²SCAN relaxations of a search, in our DFT code, 36 runs (162 atoms): 90 to 2,039 s each on 4 vCPUs (AMD EPYC, Intel Xeon).", "relaxations with a learned potential, and not DFT (162 atoms): 9 s on one shared H100.", "r²SCAN relaxation and single point, in our DFT code, 3 runs (162 atoms): 168 to 425 s each on 8 vCPUs (AMD EPYC, Intel Xeon).", "single points in HSE06, DD-PBE0, HISS, with the search for lower states, in our DFT code, 3 runs (162 atoms): 39 to 49 s each on one H100.", "HSE06 relaxation and single point, in our DFT code, 3 runs (162 atoms): 20 to 22 s each on one H100.", "r²SCAN force constants by finite differences, in our DFT code, 3 runs (162 atoms): 204 to 683 s each on 8 vCPUs (AMD EPYC, Intel Xeon).", "the molecule F₂ in each method, with its modes, in our DFT code (2 atoms): 326 s on 8 vCPUs (Intel Xeon).", "the molecule O₂ in each method, in our DFT code (2 atoms): 79 s on one H200.", "single point with r²SCAN, then GW, in our DFT code (162 atoms): 45 s on one H100.", "single point with r²SCAN, then the RPA, in our DFT code, 2 runs (162 atoms): 86 to 89 s each on one H100.", "single points in r²SCAN, HSE06, DD-PBE0, HISS, with the search for lower states, in our DFT code (162 atoms): 125 s on one H100.", "single points in HSE06, with the search for lower states, in our DFT code (162 atoms): 37 s on one H100."]}